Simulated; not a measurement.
{"reaction": "SnBr4 + NH3 → SnBr3(NH2) + HBr", "what": "Exchange of Br in tin tetrabromide with NH3, in the gas", "ligands": {"NH2": "amido"}, "about": "Each species is calculated as one uncharged molecule in vacuum, in its lowest form found, whatever its form in a real solid, liquid or vapour. Molecules are chosen to fill series, and some have never been made.", "series": ["Exchange of Br in MBr4 with NH3, in the gas", "Exchange of X in SnX4 with NH3, in the gas", "Exchange of Br in SnBr4 with a co-reactant, in the gas"], "method": {"program": "The DFT code, in Gaussian basis sets, with all electrons and scalar relativity (X2C).", "structures": "Shapes, conformers and spins were searched with the learned potential OrbMol-v2. The lowest few of each spin were then relaxed in PBE0-D3(BJ), which also gave the harmonic vibrations. That used x2c-TZVPPall on C and H, and the energies' basis on other atoms.", "energies": "Single points on those structures, each with a search for lower electronic states, in x2c-TZVPPall (quadruple zeta from K on) with added diffuse functions, and with no counterpoise correction. Open shells are unrestricted, and so is a singlet where that lowers it. Each species has the spin that is lowest in ωB97M-V, which is the main method. ωB97M(2) is a double hybrid.", "CCSD(T)": "On restricted Hartree–Fock orbitals, in x2c-TZVPPall, plus MP2's change on going to x2c-QZVPPall with added diffuse functions. Hf to Hg instead have cc-pwCVTZ-PP and cc-pwCVQZ-PP, with core potentials. The valence is correlated, with any shells just under it, and the rest is frozen. It isn't extrapolated to a complete basis.", "thermal_terms": "An ideal gas at 1 bar, of rigid rotors with PBE0-D3(BJ)'s unscaled harmonic vibrations. The entropy of modes under about 100 cm⁻¹ is damped by Grimme's formula. Only one conformer counts, so entropies and free energies of floppy molecules are rough. All the methods share these terms, and the spin–orbit shift.", "charges_and_bond_orders": "Intrinsic charges and spin populations come from the DFT code's own form of intrinsic atomic orbitals, and bond orders are Wiberg–Mayer indices in similar orbitals.", "spin_orbit_coupling": "Its shift is that of self-consistent two-component PBE0, in a triple-zeta basis with spin–orbit core potentials on heavy atoms. A light degenerate radical has its first-order lowering instead, and a free F, Cl or Br atom has its hydride's shift plus that lowering (an atom's from the DFT code's built-in PBE atom)."}, "check_against_measurements": "This reaction counts as unchecked, as the check had too few cases like it. On 30 measured exchange enthalpies (nearly all the mean, per ligand, of replacing all of a centre's halides, methyls or hydrides with HF or water), ωB97M-V is off by a mean of 5 kJ/mol (11%), and passes the marks that were set beforehand.", "check_of_the_search": "Of 139 random reactions that were searched again, with 2.5 times the effort and other random starts, 0 of 263 species and 2 of 32 saddles came out over 4 kJ/mol lower. The largest fall in a barrier was 41 kJ/mol (13%). The reaction enthalpies moved by a mean of 0.1 kJ/mol (0.04%). That leaves out 1 whose repeat hadn't ended.", "products_less_reactants": {"enthalpy_at_298_K_kJ_per_mol": {"ωB97M-V": 85.0, "PBE0-D3(BJ)": 89.7, "r²SCAN-D4": 86.7, "ωB97M(2)": 86.1, "CCSD(T)": 82.5}, "agreement": "The 5 values agree on its sign. They span 7 kJ/mol, or 9% of ωB97M-V's.", "its_parts_kJ_per_mol": {"ωB97M-V electronic energy": 94.8, "spin–orbit shift": 0.8, "PBE0-D3(BJ) zero-point energy": -10.3, "heating to 298 K": -0.2}, "PBE0-D3(BJ)_entropy_at_298_K_J_per_mol_K": 28, "ωB97M-V_Gibbs_energy_at_1_bar_kJ_per_mol": {"298 K": 77, "500 K": 70, "700 K": 63}, "D3(BJ)_dispersion's_part_of_PBE0's_value_kJ_per_mol": 1.4}, "barrier": {"path": "One step, in the reactant's spin, in which one molecule of the co-reactant binds to the centre, and passes a hydrogen to the leaving ligand's donor atom. No other mechanism was searched, and one may be faster. Any complex of the two reactants isn't calculated here. Where a Lewis acid meets a base such as NH3 or H2O, the barrier from their complex can be higher by 100 kJ/mol or more.", "search": "It's the lowest found in 16 tries with the learned potential OrbMol-v2, refined in PBE0-D3(BJ). It was followed downhill to both sides in PBE0-D3(BJ) too.", "check_against_measurements": "This kind of step is unchecked, as the check had no such case. A check on 9 measured activation energies (of β-hydride elimination from alkyls of B, Al and Ga, and of the decay of SiH4, Si2H6 and GeH4) missed its marks, as only 5 gave a saddle in PBE0. With ωB97M-V added for such saddles, 9 of the same cases give one, and ωB97M-V is off by a mean of 10 kJ/mol (6.3%), and most on Si2H6, whose saddle lies under its products. Its changes between like molecules are 83% off, and too few are clear for a verdict.", "notes": ["In enthalpy the saddle lies below the separate products, so parting those takes more than this barrier."], "from_the_separate_reactants_to_the_saddle_without_tunnelling": {"enthalpy_at_298_K_kJ_per_mol": {"ωB97M-V": 73.7, "PBE0-D3(BJ)": 62.2, "r²SCAN-D4": 58.9, "ωB97M(2)": 74.1, "CCSD(T)": 71.1}, "agreement": "The 5 values agree on its sign. They span 15 kJ/mol, or 21% of ωB97M-V's.", "its_parts_kJ_per_mol": {"ωB97M-V electronic energy": 84.3, "spin–orbit shift": 0.7, "PBE0-D3(BJ) zero-point energy": -6.9, "heating to 298 K": -4.4}, "PBE0-D3(BJ)_entropy_at_298_K_J_per_mol_K": -129, "ωB97M-V_Gibbs_energy_at_1_bar_kJ_per_mol": {"298 K": 112, "500 K": 140, "700 K": 167}, "D3(BJ)_dispersion's_part_of_PBE0's_value_kJ_per_mol": -9.2}, "saddle_in_PBE0-D3(BJ)": {"imaginary_wavenumber_cm⁻¹": 267, "breaking": [{"bond": "N–H", "length_Å": 1.357, "order": 0.37}, {"bond": "Sn–Br", "length_Å": 3.94, "order": 0.03}], "forming": [{"bond": "Br–H", "length_Å": 1.628, "order": 0.57}, {"bond": "Sn–N", "length_Å": 2.065, "order": 0.69}], "moving_hydrogen's_intrinsic_charge_e": 0.21, "centre's_intrinsic_charge_e": 1.17, "atoms_Å": "Sn 0.000 0.000 0.000; Br -3.353 -0.938 -1.845; Br 2.355 0.669 0.144; Br -1.409 1.721 0.969; Br -0.291 -2.215 0.947; N -0.490 -0.128 -2.002; H -1.796 -0.497 -2.025; H -0.381 0.759 -2.482; H 0.066 -0.823 -2.490"}}, "rates": {"method": "Transition-state theory for this one path, with no tunnelling or recrossing, for a free precursor molecule in 100 Pa of the co-reactant. It's capped where the step or its reverse would outrun the collisions of hard spheres 5 Å across. Where the two bind by over about 90 kJ/mol, most of the precursor can be held as their complex, and reacts more slowly than this. It's the forward rate alone, in the high-pressure limit, so a small molecule at a reactor's pressure can be far slower, and a surface far faster. The rates aren't checked against measurements, and an error of 10 kJ/mol changes one 8-fold at 300 °C. The methods share their entropies, whose error can be tenfold too, and isn't in the spread.", "200 °C": {"log10_of_the_rate_per_s": {"ωB97M-V": -5.0, "PBE0-D3(BJ)": -3.8, "r²SCAN-D4": -3.4, "ωB97M(2)": -5.1, "CCSD(T)": -4.7}, "spread_across_methods_in_powers_of_ten": 1.7, "in_ωB97M-V": {"set_by": "the saddle", "ΔH_kJ_per_mol": 74, "log10_of_the_prefactor_of_exp(−ΔH/RT)_per_s": 3.2}}, "300 °C": {"log10_of_the_rate_per_s": {"ωB97M-V": -3.6, "PBE0-D3(BJ)": -2.5, "r²SCAN-D4": -2.2, "ωB97M(2)": -3.6, "CCSD(T)": -3.3}, "spread_across_methods_in_powers_of_ten": 1.4, "in_ωB97M-V": {"set_by": "the saddle", "ΔH_kJ_per_mol": 75, "log10_of_the_prefactor_of_exp(−ΔH/RT)_per_s": 3.3}}, "400 °C": {"log10_of_the_rate_per_s": {"ωB97M-V": -2.5, "PBE0-D3(BJ)": -1.6, "r²SCAN-D4": -1.4, "ωB97M(2)": -2.5, "CCSD(T)": -2.3}, "spread_across_methods_in_powers_of_ten": 1.2, "in_ωB97M-V": {"set_by": "the saddle", "ΔH_kJ_per_mol": 76, "log10_of_the_prefactor_of_exp(−ΔH/RT)_per_s": 3.4}}}, "species": [{"species": "SnBr4", "name": "tin tetrabromide", "formula": "Br4Sn", "spin": "singlet", "starts_relaxed": {"by the learned potential": 16, "by DFT, until clearly higher": 3}, "in_PBE0-D3(BJ)": {"bonds_to_the_centre": [{"ligand": "Br", "count": 4, "distances_Å": {"Sn–Br": 2.445}, "bond_order": 0.88, "relaxed_force_constant_N_per_m": 203, "ligand's_intrinsic_charge_e": -0.26}], "angles_degrees": {"Br–Sn–Br": [109, 110]}, "centre's_charge_e": {"intrinsic": 1.03, "Bader": 1.76}, "dipole_moment_D": 0.01, "highest_filled_level_eV": -8.89, "orbital_gap_eV": 5.48, "zero_point_energy_kJ_per_mol": 8.6, "entropy_at_298_K_J_per_mol_K": 400, "strongest_harmonic_infrared_bands_[cm⁻¹,km/mol]": [[281, 125]], "atoms_Å": "Sn 0.000 0.000 0.000; Br -1.620 -1.107 -1.460; Br 2.194 -0.003 -1.079; Br -0.708 2.305 0.408; Br 0.134 -1.192 2.130"}}, {"species": "NH3", "name": "ammonia", "formula": "H3N", "smiles": "N", "spin": "singlet"}, {"species": "SnBr3(NH2)", "name": "amidotribromotin", "formula": "H2Br3NSn", "spin": "singlet", "starts_relaxed": {"by the learned potential": 24, "by DFT, until clearly higher": 4}, "in_PBE0-D3(BJ)": {"bonds_to_the_centre": [{"ligand": "Br", "count": 2, "distances_Å": {"Sn–Br": 2.448}, "bond_order": 0.89, "relaxed_force_constant_N_per_m": 201, "ligand's_intrinsic_charge_e": -0.28}, {"ligand": "Br", "count": 1, "distances_Å": {"Sn–Br": 2.466}, "bond_order": 0.84, "relaxed_force_constant_N_per_m": 188, "ligand's_intrinsic_charge_e": -0.3}, {"ligand": "NH2", "count": 1, "distances_Å": {"Sn–N": 2.004}, "bond_order": 0.86, "relaxed_force_constant_N_per_m": 274, "ligand's_intrinsic_charge_e": -0.31}], "angles_degrees": {"Br–Sn–Br": [108, 111], "Br–Sn–N": [107, 108, 115]}, "centre's_charge_e": {"intrinsic": 1.17, "Bader": 1.87}, "dipole_moment_D": 2.03, "highest_filled_level_eV": -8.38, "orbital_gap_eV": 5.67, "zero_point_energy_kJ_per_mol": 72.9, "entropy_at_298_K_J_per_mol_K": 421, "strongest_harmonic_infrared_bands_[cm⁻¹,km/mol]": [[271, 44], [281, 48], [561, 123], [668, 38], [3533, 32]], "atoms_Å": "Sn 0.000 0.000 0.000; Br -0.720 -1.518 -1.780; Br 0.303 2.276 -0.849; Br -1.780 0.062 1.706; N 1.782 -0.642 0.655; H 2.150 -0.052 1.392; H 1.736 -1.591 1.008"}}, {"species": "HBr", "name": "hydrogen bromide", "formula": "HBr", "smiles": "Br", "spin": "singlet"}], "run_times": ["search over shapes, conformers and spins, with the learned potential OrbMol-v2, 4 runs (2 to 7 atoms): 10 to 40 s each on 4 vCPUs (AMD EPYC).", "PBE0-D3(BJ) relaxations and vibrations, in the DFT code, 2 runs (5 to 7 atoms): 225 to 697 s each on 8 vCPUs (AMD EPYC).", "single points in four functionals, with PBE0's charges and bond orders, in the DFT code, 3 runs (5 to 9 atoms): 47 to 166 s each on 8 vCPUs (AMD EPYC).", "PBE0-D3(BJ) relaxations and vibrations, in the DFT code, 2 runs (2 to 4 atoms): 6 to 7 s each on 4 vCPUs (AMD EPYC).", "single points in four functionals, with PBE0's charges and bond orders, in the DFT code, 2 runs (2 to 4 atoms): 10 to 15 s each on 4 vCPUs (AMD EPYC).", "PBE0 single points without and with spin–orbit coupling, in the DFT code, 5 runs (2 to 9 atoms): 3 to 24 s each on 4 vCPUs (AMD EPYC).", "CCSD(T) in a triple-zeta basis, and MP2 in a quadruple-zeta one, in the DFT code, 3 runs (5 to 9 atoms): 59 to 199 s each on 16 vCPUs (AMD EPYC).", "CCSD(T) in a triple-zeta basis, and MP2 in a quadruple-zeta one, in the DFT code, 2 runs (2 to 4 atoms): 3 s each on 4 vCPUs (AMD EPYC).", "search for the saddle point, with the learned potential OrbMol-v2 (9 atoms): 73 s on 4 vCPUs (AMD EPYC).", "PBE0-D3(BJ) saddle search and vibrations, in the DFT code (9 atoms): 939 s on 8 vCPUs (AMD EPYC)."]}